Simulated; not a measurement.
{"formula": "V2GaAl2", "space_group": "C2/c", "property": "plasma frequency and Fermi velocity", "method": {"name": "r²SCAN", "program": "The DFT code and BoltzTraP2 26.3.1", "known_error": "In our tests on 28 metals, its plasma frequencies missed the measured ones by 13% in the median and were mostly too high, most of all in the magnets Fe and FeSn, at 1.7 and 2.6 times the measured."}, "notes": ["BoltzTraP2 interpolated the bands from 3929 irreducible k-points. The sums over the Fermi surface are at 300 K, without spin–orbit coupling. The plasma frequency is Drude's, unscreened. All electrons are taken to have one mean free path λ, which isn't calculated. Correlations that make electrons heavier are left out.", "These are the figures of the magnetic order that is given, and can change much with that order."], "caution": "The crystal's structure or ground state is in some doubt; see the notes after the results.", "structure": {"cell": {"a": 9.685, "b": 4.769, "c": 6.768, "beta": 109.84}, "sites": [["V", "8f", 0.0877, 0.157, 0.4402], ["Ga", "4e", 0, 0.6683, 0.25], ["Al", "8f", 0.2006, 0.347, 0.1542]], "relaxed_in": "r²SCAN", "starting_structure": "a calculated one from the Alexandria database"}, "values": {"plasma_frequency_eV": 1.58, "rms_fermi_velocity_1e5_m_per_s": 1.86, "resistivity_times_mean_free_path_1e-16_ohm_m2": 40.4, "lowest_plasma_frequency_eV": 1.5, "highest_plasma_frequency_eV": 1.73, "resistivity_times_mean_free_path_along_best_axis_1e-16_ohm_m2": 36.1, "resistivity_times_mean_free_path_along_worst_axis_1e-16_ohm_m2": 44.8}, "ground_state": {"method": "r²SCAN", "program": "dft", "energy_above_hull_meV_per_atom": 95, "magnetic_order": "antiferromagnetic"}, "notes_on_the_results": {"notes": ["The plasma frequency is 1.73 eV along c, 1.51 normal to the bc plane and 1.50 along b, with a root mean square of 1.58. On their own k-mesh, these sums have 0.41 states per eV and atom at the Fermi level.", "The resistivity times λ is 36.1 × 10⁻¹⁶ Ω m² at 13° from c, 41.2 at 13° from the normal to the bc plane and 44.8 along b, with a harmonic mean of 40.4.", "The remaining notes are on the crystal's structure and ground state.", "Only some starts reach its moments, and DFT often gives such a metal moments that the real one lacks, so this one's may not be real."]}, "run_times": {"this_property": ["r²SCAN single point with band energies, 17 runs (20 atoms, 288 k-points, spin-polarised): from 33 s (bands at 75 k-points) to 91 s (bands at 561 k-points) on 16 vCPUs (AMD EPYC), summing to 19 min.", "BoltzTraP2, band interpolation and Boltzmann transport, 4 runs (20 atoms): from 3 s (14 bands, 75 irreducible k-points) to 14 s (16 bands, 1,407 irreducible k-points) on 4 vCPUs (Intel Xeon), summing to 26 s.", "BoltzTraP2, band interpolation and Boltzmann transport (20 atoms, 16 bands, 3,929 irreducible k-points): 36 s on 32 vCPUs (AMD EPYC).", "Together these used 5.5 vCPU-hours."]}}